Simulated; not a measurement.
{"formula": "CoNbTe2", "space_group": "P2_1/c", "property": "plasma frequency and Fermi velocity", "method": {"name": "r²SCAN+rVV10", "program": "The DFT code and BoltzTraP2 26.3.1", "known_error": "In our tests on 28 metals, its plasma frequencies missed the measured ones by 13% in the median and were mostly too high, most of all in the magnets Fe and FeSn, at 1.7 and 2.6 times the measured."}, "notes": ["BoltzTraP2 interpolated the bands from 2313 irreducible k-points. The sums over the Fermi surface are at 300 K, without spin–orbit coupling. The plasma frequency is Drude's, unscreened. All electrons are taken to have one mean free path λ, which isn't calculated. Correlations that make electrons heavier are left out.", "These are the figures of the magnetic order that is given, and can change much with that order.", "The remaining notes are on the crystal's structure and ground state.", "A real form can lie above another if it is made at high pressure or temperature. DFT can also misrank two forms, as r²SCAN puts rutile above anatase, and hcp Co above bcc.", "r²SCAN+rVV10 can give a metal moments that are too large, or that the real one lacks, and can choose the wrong order."], "structure": {"cell": {"a": 8.267, "b": 6.293, "c": 7.872, "beta": 117.22}, "sites": [["Co", "4e", 0.1122, 0.1487, 0.0575], ["Nb", "4e", 0.0139, 0.5166, 0.8052], ["Te", "4e", 0.2239, 0.7438, 0.634], ["Te", "4e", 0.3167, 0.2489, 0.9085]], "relaxed_in": "r²SCAN+rVV10", "starting_structure": "a measured one from the Crystallography Open Database"}, "values": {"plasma_frequency_eV": 1.41, "rms_fermi_velocity_1e5_m_per_s": 1.95, "resistivity_times_mean_free_path_1e-16_ohm_m2": 51.5, "lowest_plasma_frequency_eV": 0.82, "highest_plasma_frequency_eV": 1.65, "resistivity_times_mean_free_path_along_best_axis_1e-16_ohm_m2": 37.4, "resistivity_times_mean_free_path_along_worst_axis_1e-16_ohm_m2": 127}, "ground_state": {"method": "r²SCAN+rVV10", "program": "dft", "energy_above_hull_meV_per_atom": 76, "magnetic_order": "antiferromagnetic"}, "notes_on_the_results": {"notes": ["The plasma frequency is 1.65 eV along c, 1.60 along b and 0.82 normal to the bc plane, with a root mean square of 1.41.", "The resistivity times λ is 37.4 × 10⁻¹⁶ Ω m² along c, 42.1 along b and 127 normal to the bc plane, with a harmonic mean of 51.5.", "The remaining notes are on the crystal's structure and ground state.", "The crystal lies 76 meV per atom above another structure of this formula, one built by analogy with a form of CoTaTe₂, in space group P3m1."]}, "run_times": {"this_property": ["r²SCAN+rVV10 single point with band energies, 12 runs (16 atoms, 240 k-points, spin-polarised): from 82 s (bands at 98 k-points) to 2.5 min (bands at 462 k-points) on 16 vCPUs (AMD EPYC), summing to 23 min.", "BoltzTraP2, band interpolation and Boltzmann transport, 4 runs (16 atoms, 14 bands): from 3 s (98 irreducible k-points) to 30 s (2,313 irreducible k-points) on 4 vCPUs (AMD EPYC), summing to 43 s.", "Together these used 6.3 vCPU-hours."]}}